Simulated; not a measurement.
{"formula": "BaCu2SnSe4", "space_group": "Ama2", "property": "second-order optical susceptibility", "method": {"name": "r²SCAN perturbation theory to third order, for the electrons at low frequency with the ions held, on the structure from r²SCAN+rVV10", "program": "The DFT code, with our own scripts for the figures over directions", "known_error": "In our tests on CdTe, ZnGeP₂, GaAs and ZnO, whose gaps in r²SCAN are under 1.5 eV, the largest entries were 1.2, 1.2, 1.35 and 3.2 times those measured with infrared light (ZnO's by Zu et al., arXiv:2304.14532), and a smaller entry was far rougher."}, "notes": ["The response has local fields but no excitons, and keeps r²SCAN's own gap, which is about 0.8 eV on its k-mesh, though a mesh can miss the band edges.", "d is half of χ⁽²⁾, in Voigt's notation with x, y and z along a, b and c. Symmetry, and Kleinman's at low frequency, gives the entries that aren't listed, and all change sign in the inverted crystal.", "A powder's d is Kurtz and Perry's root mean square over orientations, which ignores phase matching. The largest d is a size, without its sign.", "Copper's filled 3d levels lie too high in r²SCAN, which often makes the gap far too narrow, so the electrons' response may be several times too large.", "A direction in square brackets is a lattice vector's.", "Where a cation has a lone pair, as Pb, Bi and Sn can, r²SCAN can greatly overstate the polar distortion, as it did in PbTiO₃ and Sn₂P₂S₆.", "The values leave out spin–orbit coupling.", "The remaining notes are on the crystal's structure and ground state.", "r²SCAN+rVV10 puts Cu's and Ag's filled d levels too high, so such a compound's gap is typically 0.6 to 1.1 eV too narrow, and can close."], "structure": {"cell": {"a": 11.031, "b": 11.232, "c": 6.745}, "sites": [["Ba", "4a", 0, 0, 0], ["Cu", "8c", 0.1297, 0.2201, 0.404], ["Sn", "4b", 0.25, 0.3514, 0.9044], ["Se", "4b", 0.25, 0.062, 0.253], ["Se", "4b", 0.25, 0.3901, 0.2763], ["Se", "8c", 0.0693, 0.2443, 0.7461]], "relaxed_in": "r²SCAN+rVV10", "starting_structure": "a measured one from the Crystallography Open Database"}, "values": {"powder_d_pm_per_V": 34.7, "largest_d_with_pump_and_harmonic_polarised_alike_pm_per_V": 57.0, "light_polarised_for_that_d": "along [012]", "d_pm_per_V": {"d33": 48.0, "d32": 37.3, "d31": -23.8}, "refractive_indices_for_light_polarised": {"along a": 2.974, "along b": 2.761, "along c": 3.08}, "miller_ratio_pm_per_V": 0.078}, "ground_state": {"method": "r²SCAN+rVV10", "program": "dft", "energy_above_hull_meV_per_atom": 4, "magnetic_order": "none"}, "notes_on_the_results": {"notes": ["Miller's ratio is the powder's d over the cube of the mean linear susceptibility. The run bounds its own numerical error at 0.07 pm/V in an entry of d."]}, "run_times": {"this_property": ["r²SCAN DFPT Raman tensors and χ⁽²⁾ with their ground state (16 atoms, 32 k-points, 320-point k-mesh for the density and further k-points of its own for the field's response): 16 min on 16 vCPUs (AMD EPYC)."]}}